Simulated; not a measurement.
{"material": "amorphous Ti₆₁Ge₂₂Nb₁₇ oxide", "family": "optical oxide films and glasses", "design": {"base": "Ti", "second": "Nb", "second_percent": 17, "third": "Ge", "third_percent": 22, "fourth": null, "fourth_percent": 0}, "nominal_atomic_percent": {"Ge": 7.13, "Nb": 5.51, "O": 67.59, "Ti": 19.77}, "method": "One cell of this glass, which learned potentials quenched from the melt and DFT then relaxed. One cell's values scatter about the glass's. Springs kept the hot anions from pairing. So fast a quench leaves more disorder than a real glass has, and the composition may really crystallise or unmix. VASP then calculated the cells in r²SCAN+rVV10 at one k-point, without spin. A cell counts as relaxed if no force is over 0.15 eV/Å. A learned potential proposes how the ions follow a strain or a field, and directions in which it slides are pinned. That can leave one cell's modulus a fifth too high. The moduli are Voigt's averages, an upper bound. Neighbours are counted within 1.32 times the cation's usual distance to its three nearest anions, and their means are over the cations. The mean bond length averages each kind of bond's median. The formation energy is from the elements' crystals and molecules, whose runs had their own cutoff and k-meshes, with no correction. The electrons' responses are plain r²SCAN's. The spectrum is of independent electrons on a finer mesh, with the empty bands raised by HSE06's shift. Tauc's line is fitted where α is 30,000 to 200,000 per cm, and no gap is given where it ends well below the cells' lowest transitions. The index is at 633 nm, from ε∞ in a finite field, with that spectrum's dispersion.", "check_against_measurements": {"summary": "Against measurements on dense films and bulk glasses of oxides and oxynitrides, this method's mean error, and its root-mean-square error in a change, were: density 1% low and 5% (45 cases); Young's modulus 18% low and 21% (29 cases); index 1% high and 3% (34 cases); dielectric constant κ 3% low and 37% (76 cases); Tauc gap 13% low and 23% (31 cases, and 1 with no value). Over amorphous materials of all sorts, they were 1% high and 2% for 50 bond lengths, and 1% high and 13% for 53 coordination numbers. No formation energy or thermal conductivity was compared.", "properties": {"density": {"bar": "met", "least_change_taken_as_resolved": "12%"}, "Young's modulus": {"bar": "missed, with an error in a change of 21% (23% among films), against a bar of 11% and 64% for predicting no change", "least_change_taken_as_resolved": "26%"}, "refractive index": {"bar": "missed, with an error in a change of 4.1% among films, against a bar of 3.5% and 19% for predicting no change", "least_change_taken_as_resolved": "7%"}, "dielectric constant κ": {"bar": "missed, with an error in a change of 37% (45% among films), against a bar of 15% and 90% for predicting no change", "least_change_taken_as_resolved": "57%"}, "Tauc gap": {"bar": "missed, with an error in a change of 23%, against a bar of 9% and 39% for predicting no change", "least_change_taken_as_resolved": "26%"}, "mean bond length": {"bar": "missed, with an error in a change of 2.7% among films, against a bar of 2% and 22% for predicting no change", "least_change_taken_as_resolved": "4%"}, "mean coordination number": {"bar": "missed, with an error in a change of 13% (15% among films), against a bar of 10% and 69% for predicting no change", "least_change_taken_as_resolved": "17%"}}}, "atoms_in_the_cell": {"Ge": 7, "Nb": 6, "O": 69, "Ti": 20}, "density_g_per_cm3": 4.055, "youngs_modulus_gpa": 89.66, "mean_coordination": 5.242, "mean_bond_length_angstrom": 1.906, "formation_energy_ev_per_atom": -2.88, "bulk_modulus_gpa": 73.528, "shear_modulus_gpa": 34.571, "failures": [], "structure_from_the_learned_potential": {"cubic_cell_side_angstrom": 10.842, "positions_angstrom": {"Ge": [[10.773, 10.652, 6.016], [8.238, 9.64, 9.03], [4.176, 10.002, 1.117], [7.208, 10.244, 0.947], [3.669, 3.694, 5.659], [4.438, 4.192, 0.28], [1.653, 8.608, 0.287]], "Nb": [[4.334, 5.908, 8.341], [6.048, 8.952, 4.051], [2.693, 9.03, 4.31], [7.454, 2.729, 1.791], [10.725, 6.993, 6.051], [8.894, 5.777, 10.805]], "O": [[6.02, 6.483, 7.759], [10.825, 3.959, 7.542], [0.895, 6.745, 7.681], [7.147, 3.876, 7.154], [9.873, 7.087, 10.013], [0.521, 5.438, 5.306], [4.132, 1.982, 5.548], [9.166, 6.311, 6.875], [8.73, 9.94, 1.639], [1.969, 3.3, 6.276], [7.333, 6.014, 5.211], [5.556, 6.034, 2.827], [5.435, 0.626, 7.776], [9.779, 10.075, 9.76], [4.19, 10.436, 5.094], [3.144, 1.797, 8.067], [3.41, 8.573, 0.563], [1.122, 5.779, 2.635], [6.092, 2.502, 9.233], [7.296, 4.284, 3.23], [8.11, 8.375, 7.915], [5.952, 3.862, 1.11], [1.352, 10.383, 0.389], [10.678, 4.807, 10.369], [1.204, 3.171, 1.316], [3.583, 4.462, 1.777], [4.444, 0.295, 10.676], [1.275, 8.491, 9.368], [2.835, 10.041, 7.442], [0.028, 8.505, 1.214], [6.977, 9.516, 10.212], [3.424, 7.422, 8.067], [7.297, 1.779, 5.874], [8.861, 2.582, 8.492], [6.468, 8.506, 5.797], [3.255, 4.498, 4.136], [2.181, 4.899, 8.95], [7.253, 6.362, 0.768], [5.801, 9.552, 1.754], [8.818, 3.665, 0.855], [0.647, 2.394, 9.429], [0.57, 3.326, 3.781], [8.213, 5.113, 9.194], [7.383, 7.962, 3.233], [9.913, 1.348, 0.122], [9.123, 3.918, 5.672], [0.154, 8.979, 6.73], [8.407, 1.891, 3.156], [8.178, 0.382, 8.227], [0.03, 0.564, 2.523], [1.727, 8.355, 2.975], [0.155, 0.587, 7.601], [3.636, 2.937, 10.276], [7.035, 1.167, 0.841], [10.595, 1.611, 5.283], [9.163, 10.346, 5.339], [4.677, 5.61, 10.158], [10.27, 7.693, 4.295], [3.565, 10.555, 2.655], [6.61, 10.768, 3.969], [5.416, 4.105, 5.0], [4.374, 8.177, 3.827], [2.666, 1.973, 3.381], [4.089, 4.454, 7.189], [5.431, 2.278, 2.991], [1.388, 10.625, 4.876], [2.128, 7.934, 5.655], [9.361, 6.212, 2.045], [1.69, 6.751, 0.178]], "Ti": [[0.104, 3.637, 5.602], [0.817, 6.295, 9.571], [1.885, 4.226, 2.739], [8.099, 0.796, 4.635], [0.919, 1.408, 3.76], [5.076, 4.374, 3.103], [7.268, 4.255, 5.242], [7.101, 1.977, 7.806], [3.94, 0.495, 6.785], [4.522, 1.568, 9.396], [7.335, 7.201, 6.77], [4.25, 1.159, 3.752], [1.768, 3.307, 8.235], [1.877, 8.538, 7.671], [10.44, 10.508, 0.961], [10.723, 3.062, 0.214], [0.006, 7.246, 2.628], [8.937, 4.299, 7.701], [9.981, 1.047, 8.992], [7.398, 6.247, 2.575]]}}, "structure_relaxed_by_dft": {"cubic_cell_side_angstrom": 10.86, "positions_angstrom": {"Ge": [[10.804, 10.688, 6.029], [8.267, 9.638, 9.043], [4.184, 10.017, 1.108], [7.228, 10.258, 0.947], [3.694, 3.7, 5.676], [4.446, 4.205, 0.282], [1.654, 8.609, 0.313]], "Nb": [[4.322, 5.918, 8.359], [6.039, 8.959, 4.053], [2.683, 9.036, 4.321], [7.466, 2.743, 1.792], [10.733, 7.009, 6.054], [8.913, 5.783, 10.825]], "O": [[6.015, 6.488, 7.758], [10.849, 3.957, 7.556], [0.86, 6.775, 7.703], [7.17, 3.876, 7.161], [9.879, 7.103, 10.034], [0.522, 5.457, 5.325], [4.138, 1.975, 5.55], [9.171, 6.306, 6.874], [8.748, 9.958, 1.662], [1.989, 3.332, 6.295], [7.337, 6.02, 5.212], [5.57, 6.04, 2.845], [5.436, 0.619, 7.777], [9.802, 10.1, 9.786], [4.187, 10.445, 5.093], [3.15, 1.8, 8.075], [3.423, 8.585, 0.548], [1.122, 5.796, 2.651], [6.107, 2.5, 9.239], [7.315, 4.291, 3.235], [8.135, 8.378, 7.916], [5.963, 3.87, 1.112], [1.356, 10.394, 0.427], [10.704, 4.823, 10.391], [1.203, 3.186, 1.33], [3.586, 4.459, 1.78], [4.476, 0.303, 10.689], [1.297, 8.498, 9.399], [2.822, 10.06, 7.428], [0.004, 8.516, 1.222], [7.003, 9.52, 10.228], [3.407, 7.422, 8.039], [7.302, 1.764, 5.894], [8.875, 2.58, 8.498], [6.485, 8.512, 5.794], [3.265, 4.503, 4.147], [2.199, 4.926, 8.953], [7.27, 6.359, 0.774], [5.813, 9.569, 1.755], [8.84, 3.671, 0.852], [0.652, 2.419, 9.452], [0.587, 3.34, 3.799], [8.243, 5.114, 9.209], [7.381, 7.97, 3.241], [9.944, 1.354, 0.124], [9.146, 3.922, 5.672], [0.143, 9.014, 6.749], [8.399, 1.905, 3.181], [8.198, 0.372, 8.249], [0.017, 0.593, 2.526], [1.738, 8.375, 2.957], [0.161, 0.602, 7.625], [3.643, 2.96, 10.269], [7.066, 1.172, 0.849], [10.678, 1.639, 5.32], [9.192, 10.402, 5.328], [4.676, 5.632, 10.18], [10.277, 7.716, 4.303], [3.579, 10.565, 2.656], [6.578, 10.79, 3.975], [5.431, 4.109, 5.01], [4.369, 8.172, 3.856], [2.676, 1.971, 3.382], [4.122, 4.447, 7.22], [5.433, 2.288, 2.998], [1.392, 10.639, 4.86], [2.086, 7.94, 5.657], [9.378, 6.218, 2.055], [1.674, 6.751, 0.197]], "Ti": [[0.119, 3.638, 5.621], [0.818, 6.308, 9.588], [1.896, 4.244, 2.75], [8.072, 0.784, 4.629], [0.932, 1.423, 3.76], [5.079, 4.381, 3.118], [7.297, 4.26, 5.246], [7.127, 1.959, 7.817], [3.942, 0.494, 6.789], [4.532, 1.577, 9.4], [7.338, 7.203, 6.775], [4.262, 1.152, 3.75], [1.785, 3.315, 8.249], [1.863, 8.563, 7.689], [10.457, 10.526, 0.971], [10.744, 3.076, 0.22], [10.859, 7.262, 2.636], [8.953, 4.306, 7.712], [9.997, 1.057, 9.014], [7.421, 6.255, 2.582]]}}, "run_times": ["melt and quench on the learned potential PET-MAD-S 1.6 (with VASP's single points, to correct its pressure), 6 runs (98 to 102 atoms): 4,325 to 5,045 s each on 4 vCPUs (Intel Xeon).", "r²SCAN+rVV10 relaxation in VASP, 6 runs (98 to 102 atoms): 880 to 4,953 s each on 16 vCPUs (AMD EPYC, Intel Xeon).", "r²SCAN response to a field in VASP, 4 runs (98 to 102 atoms): 2,691 to 3,389 s each on 16 vCPUs (AMD EPYC).", "r²SCAN response to a field in VASP (again, by damped steps, as the Born charges had missed their sum rule), 2 runs (102 atoms): 5,011 to 5,106 s each on 16 vCPUs (AMD EPYC).", "r²SCAN+rVV10 force constants in VASP, 4 runs (98 to 102 atoms): 1,406 to 3,796 s each on 16 vCPUs (AMD EPYC, Intel Xeon).", "r²SCAN+rVV10 elastic constants in VASP, 6 runs (98 to 102 atoms): 1,821 to 6,963 s each on 16 vCPUs (AMD EPYC, Intel Xeon).", "HSE06 levels in VASP, 4 runs (98 to 102 atoms): 321 to 547 s each on 16 vCPUs (AMD EPYC, Intel Xeon).", "r²SCAN optical spectrum in VASP, 4 runs (98 to 102 atoms): 870 to 1,558 s each on 16 vCPUs (AMD EPYC, Intel Xeon)."]}